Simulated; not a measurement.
{"reaction": "[B(OH)₄]⁻ + C₆H₈O₇ ⇌ [B(C₆H₅O₇)(OH)]⁻ + 3 H₂O", "what": "Exchange of hydroxide, oxide or water for C₆H₈O₇, to give B(III) with 1 × citrate, at a net charge of −1", "ligand": {"name": "citrate", "as_a_neutral_molecule": "C₆H₈O₇", "SMILES_without_its_movable_protons,_and_with_its_donors_numbered": "[O-:1]C(CC([O-:4])=[O:5])(CC([O-:6])=[O:7])C([O-:2])=[O:3]"}, "about": "An equilibrium in water at 25 °C and infinite dilution, of the sort that decides what wet etches, cleans and polishes dissolve and keep in solution. A complex here has one central atom, and is given in its lowest form found, with whatever number of bound waters that has. Ions and ligands are crossed to fill series, so many of these species would really precipitate, polymerise or react further, or form too slowly to be seen, and none of that is considered.", "series": ["Exchange of hydroxide, oxide or water for C₆H₈O₇, to give M(III) with 1 × citrate, at a net charge of −1", "Exchange of hydroxide, oxide or water for L, with a charge of 0, to give B(III) with 1 × L, at a net charge of −1", "Exchange of hydroxide, oxide or water for C₆H₈O₇, to give B(III) with n × citrate, at a net charge of −1", "Exchange of hydroxide, oxide or water for C₆H₈O₇, to give B(III) with 1 × citrate, at a net charge of q"], "method": {"solvent": "There are two models of the water, both inside a continuum. The fuller one gives each solute 12 explicit outer waters, beyond any that are bound to its centre. The other has no outer waters. The continuum has no hydrogen bonds, and hydrates small or highly charged ions too weakly, so without outer waters a reaction that neutralises charge is often too favourable by many powers of ten.", "structures": "The learned potential OrbMol-v2, with a cheap continuum and corrections from DFT, searched the number of bound waters, the donors, the protons' places, the shape and the conformation. The lowest forms were then relaxed in B3LYP-D4 by PySCF, in C-PCM water with SMD's radii, with def2-SVP on H to F, def2-TZVP on heavier atoms (less the main groups' f functions), and diffuse functions on N, chalcogens and halogens. They were ranked by their free energy in ωB97M-V, the main method, less 8 kJ/mol for each bound water, which is our estimate of its gain from outer waters. The lowest was given outer waters, as were any close second and any likely form with one or two more bound waters, which may last only among outer ones. The lowest of those was then taken, by that method and the potential's vibrations, or by DFT's own where those were in doubt. It's used in every method. The model with no outer waters uses the form from which that cluster was begun, which needn't be its own lowest. Except under its clusters, a species is described below as it is with no outer waters.", "outer_waters": "The learned potential searched about 250 arrangements of the outer waters on that form, and B3LYP-D4 relaxed the whole of the likeliest cluster in which the solute keeps its protons and ligands. Its vibrations are from one-sided differences of DFT's forces, less the potential's estimate of their anharmonic error. A solute X has the chemical potential of X(H₂O)₁₂, less that of (H₂O)₁₂ at a twelfth of the liquid's concentration. One minimum so stands for the liquid's many arrangements. Bound waters may come off as it relaxes, which leaves more than 12 outer ones, and those further ones are subtracted at water's own chemical potential. The solute's conformation isn't searched again among the waters, so it may keep an inner hydrogen bond that they would really open. A free ligand, or an ion with only water's ligands, usually has the mean of two or three independent searches. Any CCSD(T) value with outer waters is ωB97M-V's, plus what CCSD(T) changes in the reaction without them, in which each proton is for this counted as H₃O⁺ less H₂O. There is none if a species has another form among the waters.", "free_energies": "All methods share the terms for nuclear motion: a rigid rotor with B3LYP-D4's unscaled harmonic vibrations, from differences of its forces, with Grimme's free-rotor entropy for modes under about 100 cm⁻¹. Small imaginary wavenumbers, which waters' nearly free turns often give, count as real. The terms include the spin's multiplicity and the symmetry number, which for a complex and its clusters is that of its donors on the nearest ideal polyhedron, halved if it's chiral and its ligand isn't. A linear complex has the whole molecule's, if that is larger. Other forms, conformers and orbital degeneracy aren't counted. Solutes are at 1 mol/L, and water is the pure liquid.", "open_forms": "Where one of the free ligand's lowest forms was closed by a hydrogen bond from an acidic OH, its open conformers were searched too, and the lowest was also given outer waters, unless it lay far higher.", "energies": "Final energies are single points by PySCF, in the def2-TZVPD basis with density fitting, in SMD's continuum of water at 25 °C, with SMD18's radii for Br and I and at least 2 Å for each metal. Elements past Kr have def2's scalar-relativistic core potentials, and there is no other relativity, no spin–orbit coupling and no counterpoise correction. The second continuum is C-PCM, with 1.2 times the van der Waals radii (1.32 Å for H, and at least 2.4 Å for metals) and no surface tensions. The values in a vacuum are on the same structures. There most ions with two or more negative charges don't bind their last electrons, which only the basis holds in. CCSD(T) is a composite estimate of its basis limit in a vacuum, with ωB97M-V's solvation energy added: Hartree–Fock in quadruple zeta, MP2's correlation extrapolated from triple and quadruple zeta (both by PySCF), and Psi4's DLPNO-CCSD(T) less its local MP2 in triple zeta, with its normal cut-offs, but for a tight one on pairs and looser ones on triples. The bases are jun-cc-pV(n+d)Z for H, B to F and Al to Cl, cc-pwCVnZ for the d block, and aug-cc-pwCVnZ less its highest diffuse shell for the heavier p block, with core potentials from Cu on. The d block's outer cores and the heavier p block's d shells are correlated, and other cores are frozen. On 14 small reactions of ours, the local approximation was 0.014 eV (0.6% of their mean size) from canonical CCSD(T) on average, and at most 0.04 eV (3%), and bound every complex a little too weakly.", "water": "With outer waters, a water molecule's chemical potential is the step from (H₂O)₁₂ to (H₂O)₁₃, by the means of about 16 searches of each. Without them, it's that of one molecule in the continuum, at 55.34 mol/L.", "properties": "Charges, spins and Wiberg's bond orders are of ωB97M-V's orbitals in SMD, in intrinsic atomic orbitals that are built on the free atoms' Hartree–Fock orbitals. The frontier levels are that calculation's too, where the lowest empty one is often a diffuse state, and the dipole is about the centre of mass.", "tests": "Of 464 species that were searched again with twice the starts, 13 came out over 14 kJ/mol lower with outer waters, which is 2.5 powers of ten in a constant, and 13 as much higher. The largest fall was 25 kJ/mol. Of 925 searches of outer waters on ions that had several, 1 ended over 25 kJ/mol above their middle one, or the lower of two. Such a stray is left out, but wouldn't be noticed in a complex with a ligand, which nearly always has only one. In 189 reactions with no outer waters, ωB97M-V/def2-QZVPPD was 2.9 kJ/mol from the main method on average (4.2% of their free energies' mean size). In 189 reactions with no outer waters, ωB97M-V by Psi4 was 0.9 kJ/mol from the main method on average (1.3% of their free energies' mean size).", "runs": "The runs below include those on rival forms, whose warnings needn't apply to the forms that are used."}, "results": [{"model": "with 12 outer waters", "equation": "[B(OH)₄]⁻ + C₆H₈O₇ ⇌ [B(C₆H₅O₇)(OH)]⁻ + 3 H₂O", "known_error": "We found too few measured constants of this sort to check it. As a rough guide, this is the check of our binding constants. Against 553 binding constants that were measured, or follow from measured constants, ωB97M-V's values with 12 outer waters were 2.5 powers of ten off on average (50% of their mean size), with a mean error of +1.8.", "scatter": "Independent searches of one solute's outer waters scatter by about 6 kJ/mol, which here is a standard deviation of about 1.3 in the value.", "log₁₀ K of exchange": {"ωB97M-V": 6.0, "PBE0-D3(BJ)": 8.1, "r²SCAN-D4": 5.1, "CCSD(T)": 7.1}, "agreement": "The 4 methods agree in sign, and span 3.0, or 50% of ωB97M-V's value. They share the structures and the model of the water, whose errors aren't in that spread."}, {"model": "with no outer waters", "equation": "[B(OH)₄]⁻ + C₆H₈O₇ ⇌ [B(C₆H₅O₇)(OH)]⁻ + 3 H₂O", "known_error": "We found too few measured constants of this sort to check it. As a rough guide, this is the check of our binding constants. Against 553 binding constants that were measured, or follow from measured constants, ωB97M-V's values with no outer waters were 9.3 powers of ten off on average (185% of their mean size), with a mean error of +9.3.", "log₁₀ K of exchange": {"ωB97M-V": 15.1, "PBE0-D3(BJ)": 16.4, "r²SCAN-D4": 15.1, "LC-ωPBE-D3(BJ)": 17.0, "CCSD(T)": 16.2}, "agreement": "The 5 methods agree in sign, and span 1.9, or 13% of ωB97M-V's value. They share the structures and the model of the water, whose errors aren't in that spread.", "in_another_continuum": {"ωB97M-V in C-PCM": 18.5}}], "free_energy's_parts_kJ_per_mol": {"ωB97M-V energy in a vacuum": -117.2, "ωB97M-V SMD solvation": 76.5, "B3LYP-D4 nuclear motion, with spin and symmetry": -45.6, "total with no outer waters": -86.3, "ωB97M-V change to the model with outer waters": 51.8, "total with 12 outer waters": -34.4}, "species": [{"species": "[B(OH)₄]⁻", "spin": "singlet", "coordination_number": 4, "shape": "tetrahedral", "bonds_to_the_centre": [{"donor": "OH", "B3LYP-D4_lengths_Å": [1.48, 1.48, 1.48, 1.48], "ωB97M-V_bond_orders": [0.77, 0.77, 0.77, 0.77]}], "ωB97M-V_charges_e": {"B": 0.91, "OH, on average": -0.48}, "most_positive_proton": {"on": "O", "ωB97M-V_charge_e": 0.384, "B3LYP-D4_bond_length_Å": 0.967}, "ωB97M-V_levels_eV": {"highest filled": -10.084, "lowest empty": 0.796}, "ωB97M-V_dipole_D": 0.01, "ωB97M-V_SMD_solvation_energy_kJ_per_mol": -315.7, "CCSD_T1_diagnostic": 0.0123, "B3LYP-D4_zero_point_energy_kJ_per_mol": 156.0, "B3LYP-D4_symmetric_stretch_of_the_bonds_to_the_centre_cm⁻¹": 734, "symmetry_number": 12, "searched": {"relaxations by the learned potential": 264, "constitutions ranked by DFT": 6, "forms that DFT began to relax": 6}, "other_forms": [{"form": "[BO(OH)₂]⁻", "spin": "singlet", "shape": "trigonal planar", "donors": {"O": 1, "OH": 2}, "free_energy_above_it_with_no_outer_waters_kJ_per_mol": {"ωB97M-V": 9.2, "PBE0-D3(BJ)": 8.3, "r²SCAN-D4": 9.7, "LC-ωPBE-D3(BJ)": 10.6}}], "its_clusters_with_outer_waters": [{"hydrogen_bonds_given_to_the_outer_waters": 3, "hydrogen_bonds_taken_from_them": 6, "ωB97M-V_charge_on_them_e": -0.33, "B3LYP-D4_bonds_to_the_centre_Å": {"OH": [1.469, 1.471, 1.481, 1.496]}, "ωB97M-V_chemical_potential_less_that_with_no_outer_waters_kJ_per_mol": -11.4}, {"hydrogen_bonds_given_to_the_outer_waters": 3, "hydrogen_bonds_taken_from_them": 7, "ωB97M-V_charge_on_them_e": -0.38, "B3LYP-D4_bonds_to_the_centre_Å": {"OH": [1.473, 1.48, 1.481, 1.485]}, "ωB97M-V_chemical_potential_less_that_with_no_outer_waters_kJ_per_mol": -9.9}, {"hydrogen_bonds_given_to_the_outer_waters": 4, "hydrogen_bonds_taken_from_them": 7, "ωB97M-V_charge_on_them_e": -0.36, "B3LYP-D4_bonds_to_the_centre_Å": {"OH": [1.469, 1.482, 1.483, 1.484]}, "ωB97M-V_chemical_potential_less_that_with_no_outer_waters_kJ_per_mol": -12.1}]}, {"species": "C₆H₈O₇", "spin": "singlet", "the_ligands'_movable_protons_are_on": {"alcohol O": 1, "carboxyl O (like atom 4)": 2, "carboxyl O (like atom 2)": 1}, "most_positive_proton": {"on": "O", "ωB97M-V_charge_e": 0.437, "B3LYP-D4_bond_length_Å": 0.977}, "ωB97M-V_most_negative_donor's_charge_e": -0.63, "ωB97M-V_levels_eV": {"highest filled": -10.718, "lowest empty": 0.805}, "ωB97M-V_dipole_D": 6.27, "ωB97M-V_SMD_solvation_energy_kJ_per_mol": -93.7, "CCSD_T1_diagnostic": 0.0152, "B3LYP-D4_zero_point_energy_kJ_per_mol": 398.0, "symmetry_number": 1, "searched": {"relaxations by the learned potential": 528, "constitutions ranked by DFT": 5, "forms that DFT began to relax": 12}, "other_forms": [{"form": "C₆H₈O₇", "spin": "singlet", "the_ligands'_movable_protons_are_on": {"alcohol O": 1, "carboxyl O (like atom 4)": 2, "carboxyl O (like atom 2)": 1}, "conformation": "closed by a hydrogen bond from an acidic OH to another of its oxygens", "free_energy_above_it_with_no_outer_waters_kJ_per_mol": {"ωB97M-V": 4.2, "PBE0-D3(BJ)": 1.1, "r²SCAN-D4": 2.1, "LC-ωPBE-D3(BJ)": 2.2}}], "forms_compared_with_outer_waters": {"about": "Each is from its own search, and as DFT left it. Their free energies are by ωB97M-V and the learned potential's vibrations, and are unsure by about 10 kJ/mol. ", "forms": [{"form": "C₆H₈O₇", "spin": "singlet", "the_ligands'_movable_protons_are_on": {"alcohol O": 1, "carboxyl O (like atom 4)": 2, "carboxyl O (like atom 2)": 1}, "free_energy_kJ_per_mol": 0}, {"form": "C₆H₈O₇", "spin": "singlet", "the_ligands'_movable_protons_are_on": {"alcohol O": 1, "carboxyl O (like atom 4)": 2, "carboxyl O (like atom 2)": 1}, "conformation": "closed by a hydrogen bond from an acidic OH to another of its oxygens", "free_energy_kJ_per_mol": 3}]}, "its_clusters_with_outer_waters": [{"hydrogen_bonds_given_to_the_outer_waters": 3, "hydrogen_bonds_taken_from_them": 6, "ωB97M-V_charge_on_them_e": 0.13, "ωB97M-V_chemical_potential_less_that_with_no_outer_waters_kJ_per_mol": -11.0}, {"hydrogen_bonds_given_to_the_outer_waters": 3, "hydrogen_bonds_taken_from_them": 5, "ωB97M-V_charge_on_them_e": 0.15, "ωB97M-V_chemical_potential_less_that_with_no_outer_waters_kJ_per_mol": -15.3}, {"hydrogen_bonds_given_to_the_outer_waters": 3, "hydrogen_bonds_taken_from_them": 6, "ωB97M-V_charge_on_them_e": 0.14, "ωB97M-V_chemical_potential_less_that_with_no_outer_waters_kJ_per_mol": -0.6}]}, {"species": "[B(C₆H₅O₇)(OH)]⁻", "spin": "singlet", "coordination_number": 4, "shape": "tetrahedral", "bonds_to_the_centre": [{"donor": "alcohol O of C₆H₅O₇", "B3LYP-D4_lengths_Å": [1.47], "ωB97M-V_bond_orders": [0.72]}, {"donor": "carboxyl O (like atom 4) of C₆H₅O₇", "B3LYP-D4_lengths_Å": [1.503], "ωB97M-V_bond_orders": [0.68]}, {"donor": "carboxyl O (like atom 2) of C₆H₅O₇", "B3LYP-D4_lengths_Å": [1.543], "ωB97M-V_bond_orders": [0.62]}, {"donor": "OH", "B3LYP-D4_lengths_Å": [1.4], "ωB97M-V_bond_orders": [0.93]}], "ωB97M-V_charges_e": {"B": 0.91, "C₆H₅O₇": -1.55, "OH": -0.36}, "the_ligands'_movable_protons_are_on": {"carboxyl O (like atom 4)": 1}, "most_positive_proton": {"on": "O", "ωB97M-V_charge_e": 0.408, "B3LYP-D4_bond_length_Å": 0.968}, "ωB97M-V_levels_eV": {"highest filled": -10.137, "lowest empty": 0.786}, "ωB97M-V_dipole_D": 5.2, "ωB97M-V_SMD_solvation_energy_kJ_per_mol": -240.5, "CCSD_T1_diagnostic": 0.0156, "B3LYP-D4_zero_point_energy_kJ_per_mol": 364.8, "symmetry_number": 0.5, "searched": {"relaxations by the learned potential": 308, "constitutions ranked by DFT": 31, "forms that DFT began to relax": 9}, "other_forms": [{"form": "[B(C₆H₅O₇)(OH)]⁻", "spin": "singlet", "shape": "tetrahedral", "donors": {"alcohol O of C₆H₅O₇": 1, "carboxyl O (like atom 4) of C₆H₅O₇": 2, "OH": 1}, "the_ligands'_movable_protons_are_on": {"carboxyl O (like atom 2)": 1}, "free_energy_above_it_with_no_outer_waters_kJ_per_mol": {"ωB97M-V": 6.6, "PBE0-D3(BJ)": 7.1, "r²SCAN-D4": 6.9, "LC-ωPBE-D3(BJ)": 7.3}}, {"form": "[B(C₆H₆O₇)(OH)₂]⁻", "spin": "singlet", "shape": "tetrahedral", "donors": {"alcohol O of C₆H₆O₇": 1, "carboxyl O (like atom 4) of C₆H₆O₇": 1, "OH": 2}, "the_ligands'_movable_protons_are_on": {"carboxyl O (like atom 4)": 1, "carboxyl O (like atom 2)": 1}, "free_energy_above_it_with_no_outer_waters_kJ_per_mol": {"ωB97M-V": 30.0, "PBE0-D3(BJ)": 27.5, "r²SCAN-D4": 23.1, "LC-ωPBE-D3(BJ)": 32.5}}], "B3LYP-D4_harmonic_wavenumbers_cm⁻¹": "63 79 87 120 143 209 220 264 289 303 333 352 421 438 478 531 549 565 584 618 637 666 712 744 798 830 842 877 886 903 910 942 977 1055 1080 1101 1184 1202 1231 1261 1289 1299 1334 1352 1361 1390 1397 1427 1712 1754 1770 3062 3068 3130 3151 3189 3823", "B3LYP-D4_atoms_Å": "B 0.000 0.000 0.000; O 0.608 -0.657 1.166; C 2.010 -0.538 0.895; C 2.403 0.928 1.147; C 1.391 1.932 0.604; O 0.261 1.476 0.100; O 1.614 3.135 0.656; C 2.823 -1.519 1.732; C 2.381 -2.969 1.648; O 1.080 -3.195 1.490; O 3.157 -3.902 1.759; C 2.071 -0.810 -0.628; O 0.899 -0.518 -1.142; O 3.041 -1.201 -1.252; H 2.461 1.097 2.234; H 3.391 1.165 0.725; H 2.734 -1.225 2.792; H 3.884 -1.458 1.461; O -1.370 -0.197 -0.212; H -1.596 -1.133 -0.307; H 0.598 -2.326 1.391", "forms_compared_with_outer_waters": {"about": "Each is from its own search, and as DFT left it. Their free energies are by ωB97M-V and the learned potential's vibrations, and are unsure by about 10 kJ/mol. ", "forms": [{"form": "[B(C₆H₅O₇)(OH)]⁻", "spin": "singlet", "shape": "tetrahedral", "donors": {"alcohol O of C₆H₅O₇": 1, "carboxyl O (like atom 4) of C₆H₅O₇": 1, "carboxyl O (like atom 2) of C₆H₅O₇": 1, "OH": 1}, "the_ligands'_movable_protons_are_on": {"carboxyl O (like atom 4)": 1}, "free_energy_kJ_per_mol": 0}, {"form": "[B(C₆H₅O₇)(OH)]⁻", "spin": "singlet", "shape": "tetrahedral", "donors": {"alcohol O of C₆H₅O₇": 1, "carboxyl O (like atom 4) of C₆H₅O₇": 2, "OH": 1}, "the_ligands'_movable_protons_are_on": {"carboxyl O (like atom 2)": 1}, "free_energy_kJ_per_mol": 12}]}, "its_clusters_with_outer_waters": [{"hydrogen_bonds_given_to_the_outer_waters": 1, "hydrogen_bonds_taken_from_them": 6, "ωB97M-V_charge_on_them_e": -0.19, "B3LYP-D4_bonds_to_the_centre_Å": {"alcohol O of C₆H₅O₇": [1.461], "carboxyl O (like atom 4) of C₆H₅O₇": [1.502], "carboxyl O (like atom 2) of C₆H₅O₇": [1.546], "OH": [1.401]}, "ωB97M-V_chemical_potential_less_that_with_no_outer_waters_kJ_per_mol": 4.6}], "the_first_cluster's_B3LYP-D4_atoms_Å": "B 0.000 0.000 0.000; O 0.409 -1.167 0.778; C 1.839 -1.080 0.736; C 2.263 0.047 1.694; C 1.368 1.276 1.594; O 0.341 1.239 0.778; O 1.584 2.277 2.272; C 2.476 -2.425 1.069; C 2.021 -3.565 0.180; O 0.748 -3.550 -0.212; O 2.754 -4.477 -0.163; C 2.091 -0.627 -0.723; O 1.014 -0.033 -1.166; O 3.122 -0.791 -1.357; H 2.192 -0.319 2.731; H 3.305 0.357 1.526; H 2.202 -2.690 2.105; H 3.569 -2.354 1.019; O -1.339 0.066 -0.406; H -1.766 -0.826 -0.527; H 0.297 -2.728 0.132; O -3.150 3.951 -0.979; H -2.319 4.462 -0.840; H -3.096 3.239 -0.300; O -2.473 -2.316 -0.878; H -3.426 -2.329 -0.705; H -2.386 -2.300 -1.868; O -1.594 0.664 -3.134; H -1.483 0.570 -2.162; H -2.241 1.403 -3.259; O 0.717 0.990 -4.531; H 0.450 1.085 -5.458; H -0.132 0.894 -4.026; O -0.850 3.826 2.045; H -0.004 3.342 2.151; H -1.492 3.143 1.751; O -3.281 2.791 -3.424; H -4.211 2.553 -3.557; H -3.252 3.231 -2.532; O -2.732 2.002 0.960; H -2.283 1.246 0.508; H -3.450 1.614 1.481; O 0.555 -3.144 -3.211; H 1.193 -2.444 -3.512; H 0.578 -3.105 -2.239; O 2.287 -1.213 -4.044; H 1.727 -0.425 -4.253; H 2.708 -0.987 -3.189; O -1.988 -2.069 -3.544; H -1.071 -2.432 -3.515; H -1.879 -1.091 -3.514; O -0.773 5.252 -0.301; H -0.716 4.762 0.560; H -0.027 4.924 -0.825; O 2.151 -5.488 -2.823; H 1.595 -4.731 -3.102; H 2.369 -5.271 -1.896"}], "run_times": ["a search by a learned potential (OrbMol-v2, with a cheap continuum), with single points by B3LYP-D4 in C-PCM water in PySCF, 2 runs (3 to 9 atoms): 18 to 63 s each on 8 vCPUs (AMD EPYC).", "relaxation of the likeliest forms by B3LYP-D4 in C-PCM water, in PySCF, 2 runs (3 to 9 atoms): 17 to 141 s each on 4 vCPUs (AMD EPYC).", "a search by a learned potential (OrbMol-v2, with a cheap continuum), with single points and forces by B3LYP-D4 in C-PCM water in PySCF (9 atoms): 67 s on 8 vCPUs (AMD EPYC).", "vibrations by B3LYP-D4 in C-PCM water, in PySCF, 3 runs (3 to 9 atoms): 5 to 73 s each on 4 vCPUs (AMD EPYC).", "def2-TZVPD single points in PySCF, in four functionals in SMD water, and in ωB97M-V also in C-PCM and a vacuum, 15 runs (3 to 21 atoms): 11 to 1,113 s each on 4 vCPUs (AMD EPYC, Intel Xeon).", "a search of outer waters by a learned potential (OrbMol-v2, with a cheap continuum), 11 runs (45 to 57 atoms): 713 to 1,310 s each on 32 vCPUs (AMD EPYC, Intel Xeon).", "relaxation with outer waters by B3LYP-D4 in C-PCM water, in PySCF, 11 runs (45 to 57 atoms): 331 to 1,429 s each on 16 vCPUs (AMD EPYC, Intel Xeon).", "vibrations with outer waters by B3LYP-D4 in C-PCM water, in PySCF, 15 runs (45 to 57 atoms): 1,302 to 2,805 s each on 32 vCPUs (AMD EPYC, Intel Xeon).", "def2-TZVPD single points in PySCF, in three functionals in SMD water, 3 runs (45 atoms): 496 to 626 s each on 16 vCPUs (AMD EPYC, Intel Xeon).", "a search by a learned potential (OrbMol-v2, with a cheap continuum), with single points by B3LYP-D4 in C-PCM water in PySCF (21 atoms): 308 s on 16 vCPUs (AMD EPYC).", "relaxation of the likeliest forms by B3LYP-D4 in C-PCM water, in PySCF, 3 runs (21 to 24 atoms): 449 to 747 s each on 8 vCPUs (AMD EPYC).", "a search by a learned potential (OrbMol-v2, with a cheap continuum), with single points and forces by B3LYP-D4 in C-PCM water in PySCF, 2 runs (21 to 27 atoms): 368 to 773 s each on 16 vCPUs (AMD EPYC, Intel Xeon).", "vibrations by B3LYP-D4 in C-PCM water, in PySCF, 5 runs (21 to 24 atoms): 385 to 658 s each on 16 vCPUs (AMD EPYC, Intel Xeon).", "def2-TZVPD single points in PySCF, in three functionals in SMD water, 8 runs (57 atoms): 830 to 1,200 s each on 32 vCPUs (AMD EPYC, Intel Xeon).", "def2-TZVPD single points in PySCF, in four functionals in SMD water, and in ωB97M-V also in C-PCM and a vacuum (24 atoms): 590 s on 8 vCPUs (AMD EPYC)."]}